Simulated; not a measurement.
{"material": "amorphous SiO₂/largely crystalline HfO₂ with an oxide layer of 75% Li and 25% Ta", "family": "dipole layers between amorphous silica and largely crystalline hafnia", "design": {"dopant": "Ta", "codopant": "Li", "share": 75}, "added_cations_1e14_per_cm2": {"Li": 5.44, "Ta": 1.81}, "method": "Learned potentials made this structure. NEP89 quenched the two films, and PET-MAD relaxed them, and then, with every mass set to 25 u, melted the middle of the stack at 5000 K, held it at 3200 K for 4.5 ps, cooled it to 1400 K in 9 ps and then to 100 K, and relaxed it. r²SCAN at 500 eV (PAW, Γ point, dipole correction) then relaxed it for up to 12 steps, towards 0.12 eV/Å. Atoms tagged 0 stayed where the potentials put them, and those tagged 2 moved as one body. The undoped stacks' and crystalline oxides' values were calculated beforehand in the DFT code, with the same PAW files. A threshold shift is the vacuum step of a blank, which is the same stack with a layer of HfO₂, less this stack's.", "check_against_measurements": "This method missed its check: for six elements, differences between mean shifts were 0.32 V off, where 0.25 was allowed and predicting no change gives 0.44. That supports a large change's direction, and not its size. The other quantities are unchecked. No measured shift was compared for Li.", "limits": "There is no silicon channel, gate metal or fixed charge, and the layer was put at the interface by hand. The potentials have no explicit long-range electrostatics. PET-MAD's energies favour large dipoles more than r²SCAN's do, so it probably exaggerates differences between layers. The slab's free faces can set its gap. The melt's height is fixed by an assumed volume for each oxide, which the added thickness mostly repeats.", "note": "This is one small glass. Its step scatters from glass to glass by 0.6 to 1.2 V, depending on the layer, so only the mean of many is a prediction. A state's shares are as the DFT code divides it among the atoms, and another division would give other shares.", "zero_of_the_shifts": "The blank only adds HfO₂ to HfO₂, which should shift nothing, yet its vacuum step lies 0.26 ± 0.05 V from that of the stack with no layer, for an unknown cause. So the zero of these shifts is unsure by about that much, and those from the blank were mostly more negative than the measured ones.", "threshold_shift_of_all_cells_V": {"mean": -0.899, "standard_error": 0.077, "cells": 127, "mean_from_the_stack_with_no_layer": -0.644}, "r2SCAN": {"vacuum_step_hafnia_less_silica_eV": -1.347, "slab_gap_eV": 3.333, "highest_filled_state_shares": {"Si": 0.05, "O": 0.93, "Hf": 0.0, "Li": 0.02, "Ta": 0.0}, "lowest_empty_state_shares": {"Si": 0.01, "O": 0.33, "Hf": 0.05, "Li": 0.0, "Ta": 0.61}, "threshold_shift_V": -0.505, "largest_force_left_eV_per_angstrom": 0.114, "dopants": {"Li": {"effective_coordination_number": 3.66, "oxygen_bond_angstrom": 1.992, "share_of_its_oxygens_on_Si": 0.52, "share_of_its_oxygens_on_Hf": 0.67}, "Ta": {"effective_coordination_number": 5.54, "oxygen_bond_angstrom": 1.969, "share_of_its_oxygens_on_Si": 0.55, "share_of_its_oxygens_on_Hf": 0.45}}, "Si_O_Si_bridges": 41, "oxygens_on_one_Si": 14, "O_O_bonds": 0}, "structure_from_the_learned_potentials": {"cell_angstrom": [10.5, 10.5, 28.0], "elements": "Si Si Si O O O O O Si O O O O O O O O O Si O Si O O O Si O O O O O Si O Si O O Si Si O Si Si Si O O O Si O O O Si O O Si O Si Si O O O O O O O O Si O O O Si Si O Si Si Hf O O Hf Hf O Hf O O O O O O Hf O Hf O Hf Hf O O Hf Hf O O O O Hf O O Hf O O O O Hf Hf Hf O Hf O O O O O Hf O O O O O Hf O Hf Hf O Hf O O O Hf O Hf O O O O O Hf O O O Li Li O O Li O Ta O O Ta Li O O Li O Li", "tags": "1010001100100101101101001010101101011000111101100110110100011001010110001221222122211212222212121222111211211122111121211121212211112222212111211111111111111111", "positions_angstrom": [[5.318, 9.551, 10.93], [5.356, 6.507, 6.012], [5.482, 1.685, 9.372], [4.18, 5.397, 5.851], [1.628, 4.806, 5.78], [1.114, 8.47, 7.946], [5.042, 2.762, 10.498], [4.017, 5.084, 10.52], [8.049, 5.33, 6.224], [6.78, 2.412, 8.677], [2.742, 1.545, 12.799], [6.089, 2.103, 6.16], [2.906, 4.525, 8.075], [4.883, 3.627, 12.959], [0.042, 10.028, 6.148], [10.173, 5.117, 11.983], [5.885, 5.73, 14.075], [6.75, 5.894, 5.419], [2.971, 5.554, 9.349], [9.03, 10.492, 12.178], [1.043, 8.726, 6.354], [5.348, 8.21, 9.963], [2.514, 9.02, 5.795], [9.442, 9.755, 8.48], [0.564, 0.953, 9.694], [4.476, 9.098, 7.698], [1.673, 7.811, 14.367], [7.927, 3.803, 6.732], [9.834, 8.615, 13.804], [8.487, 1.21, 6.929], [1.101, 5.9, 11.728], [1.954, 1.284, 10.467], [0.017, 8.71, 9.104], [8.083, 4.507, 13.502], [3.513, 2.834, 6.138], [2.477, 0.352, 11.736], [3.495, 1.456, 14.204], [0.571, 7.324, 5.694], [4.574, 1.642, 6.512], [4.758, 7.742, 8.532], [5.013, 4.131, 11.397], [0.67, 9.818, 10.088], [5.89, 0.302, 10.053], [6.399, 5.026, 11.508], [0.358, 5.767, 6.133], [9.826, 1.74, 10.411], [0.795, 7.489, 11.88], [5.62, 6.753, 7.595], [9.351, 6.058, 8.658], [1.59, 5.626, 10.214], [8.821, 5.053, 9.739], [4.083, 9.208, 6.118], [1.504, 9.883, 12.624], [9.684, 4.175, 13.214], [9.804, 0.37, 7.352], [9.729, 7.401, 9.562], [4.896, 7.964, 5.393], [0.142, 5.61, 7.754], [4.504, 1.344, 8.116], [2.874, 0.56, 15.394], [7.801, 7.032, 12.618], [0.369, 1.413, 8.056], [4.37, 0.25, 5.694], [7.01, 5.685, 12.894], [9.456, 5.36, 5.397], [9.853, 2.592, 12.934], [3.315, 7.041, 8.699], [0.772, 8.549, 13.142], [9.078, 1.537, 11.864], [8.207, 6.273, 7.544], [3.06, 4.377, 6.452], [7.349, 2.369, 7.141], [7.926, 9.177, 13.356], [9.998, 5.253, 22.551], [6.501, 8.06, 22.606], [6.507, 7.634, 16.724], [1.251, 9.211, 22.175], [10.0, 0.003, 22.552], [8.248, 3.96, 22.18], [1.471, 3.554, 17.283], [1.25, 7.741, 20.785], [1.248, 5.216, 20.593], [2.998, 5.253, 22.546], [3.472, 2.915, 14.984], [7.591, 2.228, 11.785], [3.0, 1.377, 21.076], [9.997, 3.947, 18.84], [8.251, 9.21, 22.18], [6.496, 2.81, 22.607], [6.498, 1.374, 21.082], [1.249, 3.961, 22.174], [8.247, 2.489, 20.793], [6.253, 3.137, 15.306], [3.0, 6.627, 21.076], [10.047, 2.511, 17.477], [4.758, 10.466, 20.594], [6.248, 9.323, 12.195], [3.0, 8.063, 22.602], [4.755, 5.217, 20.595], [4.75, 3.96, 22.177], [6.573, 3.875, 18.656], [3.023, 5.944, 18.845], [1.182, 10.271, 18.5], [8.25, 7.74, 20.79], [6.771, 9.084, 18.204], [4.406, 3.637, 17.176], [8.248, 5.214, 20.596], [4.898, 5.147, 18.471], [8.314, 10.315, 18.519], [2.93, 2.049, 16.938], [4.752, 7.741, 20.788], [9.997, 1.374, 21.079], [4.843, 8.846, 16.639], [9.979, 1.2, 19.033], [2.834, 9.309, 18.102], [6.46, 6.431, 18.906], [8.249, 10.464, 20.597], [6.615, 2.4, 17.309], [6.499, 5.251, 22.554], [9.995, 6.424, 18.971], [5.434, 5.814, 16.553], [3.174, 5.474, 15.342], [1.248, 10.466, 20.592], [6.556, 2.05, 13.549], [10.002, 8.062, 22.603], [4.781, 10.103, 18.264], [4.753, 9.211, 22.177], [1.247, 2.49, 20.785], [1.123, 5.245, 18.432], [4.98, 1.091, 16.94], [6.527, 1.086, 18.96], [8.245, 6.478, 16.886], [6.501, 6.624, 21.08], [4.75, 2.491, 20.787], [9.999, 6.626, 21.078], [6.5, 0.001, 22.555], [3.001, 0.003, 22.545], [8.315, 1.219, 17.072], [2.997, 2.813, 22.6], [1.986, 5.449, 12.985], [8.279, 5.169, 18.442], [3.017, 1.263, 18.85], [10.0, 2.812, 22.604], [1.009, 1.09, 16.999], [8.612, 5.116, 15.551], [5.767, 10.124, 15.212], [7.108, 8.539, 15.122], [8.442, 3.726, 16.875], [8.869, 6.399, 11.125], [9.987, 9.234, 18.114], [4.827, 4.491, 15.14], [3.768, 9.966, 11.304], [10.42, 4.745, 14.57], [1.491, 5.984, 14.864], [9.878, 7.48, 17.358], [4.976, 0.912, 13.869], [7.497, 0.555, 14.238], [7.953, 3.505, 10.066], [0.858, 6.269, 16.644], [3.052, 9.177, 16.045]]}, "structure_after_r2SCAN": {"cell_angstrom": [10.5, 10.5, 28.0], "elements": "Si Si Si O O O O O Si O O O O O O O O O Si O Si O O O Si O O O O O Si O Si O O Si Si O Si Si Si O O O Si O O O Si O O Si O Si Si O O O O O O O O Si O O O Si Si O Si Si Hf O O Hf Hf O Hf O O O O O O Hf O Hf O Hf Hf O O Hf Hf O O O O Hf O O Hf O O O O Hf Hf Hf O Hf O O O O O Hf O O O O O Hf O Hf Hf O Hf O O O Hf O Hf O O O O O Hf O O O Li Li O O Li O Ta O O Ta Li O O Li O Li", "tags": "1010001100100101101101001010101101011000111101100110110100011001010110001221222122211212222212121222111211211122111121211121212211112222212111211111111111111111", "positions_angstrom": [[5.394, 9.52, 10.9], [5.356, 6.507, 6.012], [5.496, 1.666, 9.365], [4.18, 5.397, 5.851], [1.628, 4.806, 5.78], [1.114, 8.47, 7.946], [5.063, 2.732, 10.512], [4.108, 5.108, 10.469], [8.049, 5.33, 6.224], [6.78, 2.412, 8.677], [2.791, 1.532, 12.704], [6.089, 2.103, 6.16], [2.906, 4.525, 8.075], [4.898, 3.699, 12.931], [0.042, 10.028, 6.148], [10.281, 5.046, 11.929], [6.005, 5.746, 13.962], [6.75, 5.894, 5.419], [3.017, 5.549, 9.329], [9.112, 10.477, 12.109], [1.043, 8.726, 6.354], [5.398, 8.179, 9.944], [2.514, 9.02, 5.795], [9.442, 9.755, 8.48], [0.648, 0.941, 9.663], [4.476, 9.098, 7.698], [1.819, 7.783, 14.262], [7.927, 3.803, 6.732], [9.947, 8.574, 13.746], [8.487, 1.21, 6.929], [1.186, 5.853, 11.684], [2.093, 1.207, 10.349], [0.017, 8.71, 9.104], [8.208, 4.518, 13.438], [3.513, 2.834, 6.138], [2.561, 0.311, 11.662], [3.598, 1.427, 14.079], [0.571, 7.324, 5.694], [4.574, 1.642, 6.512], [4.758, 7.742, 8.532], [5.063, 4.134, 11.357], [0.676, 9.81, 10.085], [5.937, 0.282, 10.021], [6.509, 4.935, 11.437], [0.358, 5.767, 6.133], [9.994, 1.774, 10.436], [0.86, 7.441, 11.82], [5.62, 6.753, 7.595], [9.351, 6.058, 8.658], [1.64, 5.573, 10.174], [8.84, 5.068, 9.754], [4.083, 9.208, 6.118], [1.582, 9.855, 12.553], [9.799, 4.141, 13.181], [9.804, 0.37, 7.352], [9.737, 7.401, 9.555], [4.896, 7.964, 5.393], [0.142, 5.61, 7.754], [4.504, 1.344, 8.116], [3.045, 0.504, 15.274], [7.91, 7.008, 12.497], [0.369, 1.413, 8.056], [4.37, 0.25, 5.694], [7.127, 5.659, 12.797], [9.456, 5.36, 5.397], [9.92, 2.544, 12.963], [3.315, 7.041, 8.699], [0.88, 8.511, 13.074], [9.187, 1.53, 11.83], [8.207, 6.273, 7.544], [3.06, 4.377, 6.452], [7.349, 2.369, 7.141], [8.042, 9.133, 13.264], [10.183, 5.23, 22.393], [6.687, 8.037, 22.448], [6.659, 7.611, 16.622], [1.437, 9.188, 22.017], [10.185, -0.02, 22.394], [8.434, 3.938, 22.022], [1.659, 3.554, 17.14], [1.435, 7.719, 20.627], [1.434, 5.194, 20.435], [3.184, 5.231, 22.388], [3.595, 2.875, 14.876], [7.707, 2.226, 11.714], [3.185, 1.355, 20.918], [10.171, 3.929, 18.678], [8.437, 9.188, 22.021], [6.682, 2.788, 22.449], [6.684, 1.352, 20.924], [1.435, 3.939, 22.016], [8.433, 2.467, 20.635], [6.397, 3.126, 15.177], [3.186, 6.605, 20.918], [10.224, 2.508, 17.311], [4.944, 10.444, 20.436], [6.346, 9.293, 12.147], [3.186, 8.041, 22.444], [4.94, 5.195, 20.437], [4.936, 3.938, 22.019], [6.741, 3.868, 18.512], [3.201, 5.93, 18.7], [1.347, 10.254, 18.344], [8.436, 7.718, 20.632], [6.946, 9.085, 18.071], [4.564, 3.621, 17.036], [8.434, 5.191, 20.438], [5.069, 5.13, 18.314], [8.498, 10.311, 18.36], [3.097, 2.025, 16.804], [4.938, 7.719, 20.63], [10.183, 1.352, 20.921], [5.007, 8.829, 16.514], [10.157, 1.192, 18.875], [3.002, 9.304, 17.964], [6.632, 6.426, 18.749], [8.434, 10.442, 20.439], [6.788, 2.391, 17.174], [6.684, 5.229, 22.396], [10.17, 6.408, 18.824], [5.597, 5.8, 16.415], [3.321, 5.464, 15.258], [1.434, 10.444, 20.434], [6.674, 2.009, 13.464], [10.188, 8.04, 22.444], [4.959, 10.099, 18.125], [4.939, 9.188, 22.019], [1.433, 2.467, 20.627], [1.303, 5.234, 18.289], [5.161, 1.075, 16.789], [6.71, 1.081, 18.809], [8.418, 6.477, 16.744], [6.686, 6.602, 20.922], [4.936, 2.469, 20.629], [10.184, 6.603, 20.92], [6.686, -0.022, 22.397], [3.186, -0.019, 22.387], [8.49, 1.217, 16.921], [3.183, 2.791, 22.442], [2.117, 5.419, 12.906], [8.456, 5.157, 18.288], [3.212, 1.242, 18.711], [10.186, 2.79, 22.446], [1.188, 1.085, 16.859], [8.728, 5.126, 15.435], [5.868, 10.074, 15.074], [7.254, 8.521, 15.016], [8.597, 3.724, 16.727], [9.022, 6.414, 11.102], [10.154, 9.226, 17.957], [4.952, 4.462, 14.998], [3.849, 9.906, 11.289], [10.558, 4.714, 14.515], [1.638, 5.957, 14.774], [10.043, 7.467, 17.218], [5.07, 0.91, 13.676], [7.591, 0.535, 14.175], [7.832, 3.622, 10.168], [1.013, 6.288, 16.538], [3.214, 9.128, 15.922]]}, "run_times": ["melt and quench of 2 cells with the learned potential PET-MAD, 64 runs (160 atoms): 2,686 to 5,239 s each on 4 vCPUs (AMD EPYC, Intel Xeon).", "r²SCAN relaxation, 127 runs (160 atoms): 99 to 911 s each on 16 vCPUs (AMD EPYC, Intel Xeon).", "HSE06 single point, 3 runs (160 atoms): 622 to 738 s each on 16 vCPUs (Intel Xeon)."]}